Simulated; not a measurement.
{"title": "On fluorinated monoclinic ZrO₂(-111), with 18.0 F per nm², one Zr atom takes 1 PEt₃", "sort": "ligand addition", "process": "A model of a step in thermal atomic layer etching. Materials and reagents are varied systematically, so this pair needn't be a known or workable etch.", "surface": "fluorinated monoclinic ZrO₂(-111), with 18.0 F per nm². The reacting atom is one of the top Zr atoms, chosen for its bonds to F. As prepared it has 5 F and 3 O as neighbours, of which 1 F is terminal. But the starting surface here is a rebuilt form that a search found, 0.85 eV below the prepared one in r²SCAN+rVV10, in which the Zr atom has already come out onto the surface, 6.4 Å from its site, and has 6 F as neighbours. An O and an F have also traded sites 8 Å from that atom, which gives 0.2 eV of that gain.", "notation": "Each energy is that of its equation's right side less the left, so it's negative where energy is released. What isn't in square brackets is a gas. PEt₃ is triethylphosphine.", "series": [{"series": "On fluorides and fluorinated surfaces, a metal atom takes 1 PEt₃", "what_changes": "the surface", "here": "fluorinated monoclinic ZrO₂(-111), with 18.0 F per nm²"}, {"series": "On fluorinated monoclinic ZrO₂(-111), with 18.0 F per nm², one Zr atom takes 1 of a neutral base", "what_changes": "the ligand", "here": "PEt₃"}, {"series": "On fluorinated monoclinic ZrO₂(-111), with 18.0 F per nm², one Zr atom takes one PEt₃ after another", "what_changes": "their number", "here": 1}], "method": {"slab": "The slab was cut from the bulk crystal, with 3 trilayers, of which the lowest is held. Some of the top layer's O were each exchanged for two F, at places that were sought with the learned potential PET-MAD and ranked in r²SCAN+rVV10. That layer is an oxyfluoride, with about a quarter of the F below the surface. Its back has the same ending, which is held too. For this record DFT relaxed all but the 48 held atoms of the slab's 132 (Zr₃₆O₄₈F₄₈), in a periodic cell of 11.97 by 12.18 Å at 114° (1.33 nm²) that is 30 Å high.", "dft": "Plane-wave PAW DFT in our DFT code, with a cutoff of 570 eV (around which the plane waves fade out), the Γ point alone, Gaussian smearing of 0.02 eV and a dipole correction. Each gas is one molecule in a box, at the same cutoff. Structures were converged on r²SCAN+rVV10's own forces, to 0.03 eV/Å unless a doubt says otherwise, by our optimiser, in which a learned potential only chooses the next point. Each energy is then a single point with a search for lower electronic states, magnetic ones included. The values in HSE06-D3(BJ), rev-vdW-DF2, RPBE and ωB97M-V are such single points on r²SCAN+rVV10's structures, and not those methods' own minima or saddles. RPBE has no dispersion term, so can put a state that dispersion binds, as it does a large adsorbed molecule, far too high.", "search": "Each changed surface was searched with the potential PET-MAD-S 1.6, learned from r²SCAN without spin, with D3(BJ) added, in 432 to 768 relaxations from random starts, short hot dynamics, ligands placed anew and hops of anions. Only forms in which every ligand is whole and bonded to the reacting atom, and no other metal atom has moved by over 1.6 Å, were counted. Those counts include a deeper search, from new starts and with more moves of anions, for the starting surface, the surface with 1 PEt₃ on its Zr atom and the surface without its Zr atom and 4 F. The prepared surface stays the start unless DFT puts another form over 0.1 eV lower. For the surface with 1 PEt₃ on its Zr atom, DFT also relaxed a form that was found from another start, or on the matching slab of Hf. A further search began from a form of the state before that DFT had relaxed. The vacancy was also searched without the limit on moves, which found nothing over 0.1 eV below the given form. More starts were then made from these states' forms and their relatives' (with other ligands, or more or fewer, on this slab or a like one), and most were first relaxed and ranked with a second learned potential. Such a start led DFT to the given form of [the starting surface] and [the surface without its Zr atom and 4 F]. This record's counts and times leave out that ranking, and the starts that weren't kept. Molecules' shapes and spins were searched with the learned potential OrbMol-v2. DFT relaxed the lowest one or few of each, and its own lowest is given. A lower form may exist."}, "known_errors": ["This sort of step hasn't been checked against measurements on surfaces.", "A search with twice the effort and another seed led DFT to a form of one of the changed surfaces over 0.1 eV lower in 11 of 46 repeated cases (by up to 1.33 eV). Those repeats were made without any deeper search. On halides, slabs with 1.5 to 2.1 times the atoms changed 12 cases' energies by 0.076 eV on average (2.1% of their mean size), and by at most 0.22. VASP, on the same structures and where it found the same total moments, changed 26 cases' energies by 0.035 eV on average (1.3% of their mean size), and by at most 0.18. A finer k-mesh changed 24 cases' energies by 0.007 eV on average (0.2% of their mean size), and by at most 0.08.", "With two or more ligands on the atom, one search alone can miss a far lower form. ", "Molecules and crystals passed our check of the changes between like cases, against measured or tabulated enthalpies, which include the vibrations that these energies lack. r²SCAN+rVV10's mean errors, with their shares of the enthalpies' mean size, were 0.17 eV (5%) for 19 sublimations of halides, 0.10 eV (9%) for 13 gaseous dimers and adducts, 0.31 eV (33%) for 9 gas reactions that each exchange two to four F for Cl (half of it from InF₃ alone) and 0.33 eV (35%) for 4 reactions that form gaseous acetylacetonates. In the first two groups its values mostly lie above the enthalpies. On r²SCAN+rVV10's structures the four shares were 4, 8, 50 and 52% in HSE06-D3(BJ); 11, 10, 39 and 46% in rev-vdW-DF2; 43, 42, 41 and 53% in RPBE; 4, 5, 35 and 24% in ωB97M-V.", "Energies are electronic ones, extrapolated to no smearing, with no zero-point, thermal or entropy terms and no spin–orbit coupling. They hold for this slab and coverage, and the slab's size wasn't varied for this case.", "These are differences between minima. No barrier was calculated, nor any decomposition of the ligands, and each gas is the one written molecule, though some would condense or form larger ones."], "values": [{"quantity": "energy to take up the last ligand", "definition": "[the starting surface] + PEt₃ → [the surface with 1 PEt₃ on its Zr atom]", "eV": {"r²SCAN+rVV10": -1.77, "HSE06-D3(BJ)": -1.88, "rev-vdW-DF2": -1.42, "RPBE": 0.07, "ωB97M-V": -1.81}, "agreement": "The 4 methods with dispersion agree on the sign, and span 0.46 eV, or 26% of r²SCAN+rVV10's value. RPBE, without dispersion, has the opposite sign to r²SCAN+rVV10."}, {"quantity": "energy for the atom to leave with its ligands", "definition": "[the surface with 1 PEt₃ on its Zr atom] → [the surface without its Zr atom and 4 F] + ZrF₄(PEt₃)", "eV": {"r²SCAN+rVV10": 3.44, "HSE06-D3(BJ)": 3.36, "rev-vdW-DF2": 2.67, "RPBE": 0.31, "ωB97M-V": 3.57}, "agreement": "The 4 methods with dispersion agree on the sign, and span 0.90 eV, or 26% of r²SCAN+rVV10's value. RPBE, without dispersion, has the same sign as r²SCAN+rVV10."}, {"quantity": "energy for the atom to leave as its plain halide", "definition": "[the starting surface] → [the surface without its Zr atom and 4 F] + ZrF₄", "eV": {"r²SCAN+rVV10": 2.66, "HSE06-D3(BJ)": 2.46, "rev-vdW-DF2": 2.09, "RPBE": 0.89, "ωB97M-V": 2.71}, "agreement": "The 4 methods with dispersion agree on the sign, and span 0.62 eV, or 23% of r²SCAN+rVV10's value. RPBE, without dispersion, has the same sign as r²SCAN+rVV10."}, {"quantity": "energy of the whole removal from this site", "definition": "[the starting surface] + PEt₃ → [the surface without its Zr atom and 4 F] + ZrF₄(PEt₃)", "eV": {"r²SCAN+rVV10": 1.67, "HSE06-D3(BJ)": 1.48, "rev-vdW-DF2": 1.25, "RPBE": 0.38, "ωB97M-V": 1.77}, "agreement": "The 4 methods with dispersion agree on the sign, and span 0.52 eV, or 31% of r²SCAN+rVV10's value. RPBE, without dispersion, has the same sign as r²SCAN+rVV10."}], "notes": ["In the search for the surface with 1 PEt₃ on its Zr atom, the learned potential met a form 0.31 eV below the given one, in which a ligand broke up or bonded to another atom than a metal's, and which DFT didn't calculate. That form was passed over, so the state may be metastable.", "With 1 PEt₃, 1 of the surface's own O has changed site. That state's energy includes this, on which the methods can differ much."], "states": {"about": "All of these are r²SCAN+rVV10's, unless a key names another method. An atom's number is its place in the cell, and a bonded neighbour is any atom within about 1.3 times the sum of the covalent radii. A slab's gap and edges are those of the whole thin slab at its k-points, surface states and underside included, so they aren't the material's own. Where a molecule has no bound empty level, its LUMO is a state of its box. The dipole is the whole cell's, and is positive where its positive end is on top. Numbers differ from state to state. Positions are those of the reacting atom, its ligands and their bonded neighbours, or of the atoms around a vacancy, with the vacuum along +z.", "each": [{"state": "the starting surface", "formula": "Zr₃₆O₄₈F₄₈", "other_starts_relaxed_by_dft_lie_higher_by_eV": [0.19, 0.33, 0.33, 0.37, 0.37, 0.43, 0.43, 0.85], "bonded_neighbours_Å": {"Zr112": "F128 1.89, F131 1.89, F95 1.90, F124 2.22, F130 2.22, F127 2.24"}, "bonds_that_tie_it_to_the_surface_Å": {"Zr112": [2.22, 2.22, 2.24]}, "bader_charges_e": {"Zr112": 2.82}, "gap_eV": {"r²SCAN+rVV10": 4.6, "HSE06-D3(BJ)": 5.74}, "band_edges_from_the_vacuum_eV": {"r²SCAN+rVV10": {"highest_filled": -9.79, "lowest_empty": -5.18}, "HSE06-D3(BJ)": {"highest_filled": -10.65, "lowest_empty": -4.91}}, "dipole_e_Å": -0.2, "positions_Å": "F95 0.27 -3.77 18.82; Zr112 -0.48 -2.16 18.16; F124 -1.20 -0.70 16.65; F127 0.88 -2.41 16.40; F128 -1.99 -1.82 19.26; F130 -1.85 -3.40 16.92; F131 0.73 -0.84 18.77"}, {"state": "the surface with 1 PEt₃ on its Zr atom", "formula": "Zr₃₆PC₆H₁₅O₄₈F₄₈", "other_starts_relaxed_by_dft_lie_higher_by_eV": [0.34, 0.34, 0.4, 0.94, 1.04, 1.32, 1.33, 1.53, 1.53], "bonded_neighbours_Å": {"Zr112": "F117 1.90, F115 1.90, F130 2.09, F118 2.13, F121 2.14, P133 2.77"}, "bonds_that_tie_it_to_the_surface_Å": {"Zr112": [2.09, 2.13, 2.14]}, "ligands'_bonds_to_metal_atoms_Å": ["PEt₃: P133–Zr112 2.77"], "rise_from_its_starting_place_Å": -0.12, "bader_charges_e": {"Zr112": 2.75, "P133": 1.52, "sum over the ligands": 0.25}, "gap_eV": {"r²SCAN+rVV10": 3.63, "HSE06-D3(BJ)": 4.51}, "band_edges_from_the_vacuum_eV": {"r²SCAN+rVV10": {"highest_filled": -6.94, "lowest_empty": -3.31}, "HSE06-D3(BJ)": {"highest_filled": -7.54, "lowest_empty": -3.03}}, "dipole_e_Å": 1.21, "positions_Å": "Zr112 -0.47 -2.11 18.04; F115 -1.67 -1.42 19.34; F117 0.30 -3.56 19.00; F118 0.92 -2.41 16.46; F121 -1.09 -0.62 16.64; F130 -1.82 -3.31 16.98; P133 1.46 -0.56 19.26; C134 3.06 -1.45 19.19; C135 4.21 -0.81 19.96; C136 1.75 1.18 18.80; C137 0.49 2.03 18.91; C138 1.04 -0.46 21.05; C139 1.01 -1.80 21.77; H140 2.85 -2.47 19.54; H141 3.31 -1.53 18.13; H142 3.98 -0.71 21.02; H143 5.10 -1.44 19.88; H144 4.46 0.17 19.56; H145 2.55 1.56 19.44; H146 2.13 1.18 17.78; H147 0.69 3.03 18.54; H148 0.14 2.11 19.95; H149 -0.33 1.62 18.31; H150 1.75 0.22 21.51; H151 0.06 0.02 21.10; H152 1.99 -2.29 21.76; H153 0.73 -1.66 22.82; H154 0.29 -2.49 21.32"}, {"state": "PEt₃", "formula": "PC₆H₁₅", "other_starts_relaxed_by_dft_lie_higher_by_eV": [0.1], "bader_charges_e": {"P1": 1.51}}, {"state": "the surface without its Zr atom and 4 F", "formula": "Zr₃₅O₄₈F₄₄", "other_starts_relaxed_by_dft_lie_higher_by_eV": [0.06, 0.09, 0.1, 0.12, 0.15, 1.17, 1.21, 1.3, 1.33, 1.37], "bonded_neighbours_Å": {"F123": "Zr105 1.89", "F126": "Zr111 1.89", "F121": "Zr102 1.89", "Zr105": "F123 1.89, F99 2.23, O92 2.12, O109 2.15, O89 2.19, O86 2.23, O79 2.25", "F124": "Zr106 1.90", "Zr112": "F127 1.88, F117 2.12, F100 2.24, F114 2.41, O85 2.06, O109 2.15, O89 2.16", "Zr106": "F124 1.90, F119 2.19, O88 2.11, O108 2.13, O85 2.16, O91 2.25, O80 2.30"}, "gap_eV": {"r²SCAN+rVV10": 4.55, "HSE06-D3(BJ)": 5.69}, "dipole_e_Å": 0.01, "positions_Å": "Zr105 8.45 9.46 14.56; Zr106 14.61 13.20 14.60; Zr112 11.37 10.92 15.24; F121 5.50 10.90 16.69; F123 8.24 9.57 16.44; F124 14.81 12.93 16.47; F126 4.81 7.33 17.01"}, {"state": "ZrF₄(PEt₃)", "formula": "ZrPC₆H₁₅F₄", "other_starts_relaxed_by_dft_lie_higher_by_eV": [0.09], "bonded_neighbours_Å": {"Zr1": "F2 1.92, F4 1.92, F5 1.92, F3 1.92, P6 2.88"}, "bader_charges_e": {"Zr1": 2.72, "F2": -0.71, "F3": -0.72, "F4": -0.72, "F5": -0.72, "P6": 1.56}, "homo_lumo_gap_eV": {"r²SCAN+rVV10": 5.12, "HSE06-D3(BJ)": 6.07}, "positions_Å": "Zr1 7.63 7.58 11.26; F2 6.28 6.58 12.20; F3 8.20 6.24 10.01; F4 6.55 9.01 10.57; F5 8.81 7.98 12.72; P6 9.65 9.05 9.84; C7 9.77 8.58 8.07; C8 8.47 8.85 7.31; C9 9.39 10.87 9.83; C10 10.35 11.70 8.99; C11 11.35 8.83 10.47; C12 11.72 7.36 10.64; H13 9.99 7.51 8.06; H14 10.62 9.09 7.61; H15 8.55 8.50 6.28; H16 7.63 8.33 7.77; H17 8.24 9.91 7.28; H18 8.35 11.02 9.51; H19 9.42 11.17 10.88; H20 11.39 11.57 9.32; H21 10.11 12.76 9.07; H22 10.31 11.43 7.94; H23 12.06 9.34 9.80; H24 11.39 9.34 11.44; H25 11.05 6.87 11.35; H26 11.68 6.82 9.70; H27 12.74 7.26 11.03"}, {"state": "ZrF₄", "formula": "ZrF₄", "bonded_neighbours_Å": {"Zr1": "F5 1.90, F3 1.90, F2 1.90, F4 1.90"}, "bader_charges_e": {"Zr1": 2.75, "F5": -0.69}}]}, "run_times": ["r²SCAN+rVV10 relaxation in our DFT code, with the learned potential PET-MAD choosing the steps, 40 runs (127 to 154 atoms): 41 to 286 s each on 16 vCPUs (AMD EPYC, AMD EPYC 9755, Intel Xeon).", "r²SCAN+rVV10 single point in our DFT code, with a search for lower electronic states, 40 runs (127 to 154 atoms): 79 to 486 s each on 16 vCPUs (AMD EPYC, AMD EPYC 9755, Intel Xeon, Intel Xeon 6975P-C).", "search for low forms with the learned potential PET-MAD and D3(BJ), 9 runs (127 to 154 atoms): 812 to 5,855 s each on 16 vCPUs (AMD EPYC, Intel Xeon).", "search for low forms with the learned potential PET-MAD and D3(BJ), 2 runs (132 atoms): 2,909 to 4,368 s each on 32 vCPUs (AMD EPYC, Intel Xeon).", "rev-vdW-DF2 single point in our DFT code, with a search for lower electronic states, 4 runs (127 to 154 atoms): 66 to 159 s each on 16 vCPUs (AMD EPYC, AMD EPYC 9755).", "RPBE single point in our DFT code, with a search for lower electronic states, 4 runs (127 to 154 atoms): 54 to 87 s each on 16 vCPUs (AMD EPYC, AMD EPYC 9755).", "HSE06-D3(BJ) single point in our DFT code, with a search for lower electronic states, 4 runs (127 to 154 atoms): 18 to 31 s each on one H100.", "ωB97M-V single point in our DFT code, with a search for lower electronic states, 4 runs (127 to 154 atoms): 46 to 64 s each on one H100.", "search for a molecule's low forms with the learned potential OrbMol-v2, 3 runs (5 to 27 atoms): 13 to 139 s each on 8 vCPUs (AMD EPYC, Intel Xeon).", "r²SCAN+rVV10 relaxation of a molecule in our DFT code, with the learned potential OrbMol-v2 choosing the steps, 5 runs (5 to 27 atoms): 17 to 107 s each on 16 vCPUs (AMD EPYC, Intel Xeon).", "r²SCAN+rVV10 single point of a molecule in our DFT code, with a search for lower electronic states, 3 runs (5 to 22 atoms): 44 to 63 s each on 8 vCPUs (AMD EPYC).", "rev-vdW-DF2 single point of a molecule in our DFT code, with a search for lower electronic states, 2 runs (5 to 22 atoms): 20 to 40 s each on 8 vCPUs (AMD EPYC).", "RPBE single point of a molecule in our DFT code, with a search for lower electronic states, 2 runs (5 to 22 atoms): 12 to 18 s each on 8 vCPUs (AMD EPYC).", "HSE06-D3(BJ) single point of a molecule in our DFT code, with a search for lower electronic states, 2 runs (5 to 22 atoms): 12 to 15 s each on one H200.", "ωB97M-V single point of a molecule in our DFT code, with a search for lower electronic states, 2 runs (5 to 22 atoms): 14 to 21 s each on one H200.", "r²SCAN+rVV10 single point of a molecule in our DFT code, with a search for lower electronic states, 2 runs (27 atoms): 123 to 133 s each on 16 vCPUs (AMD EPYC 9755, Intel Xeon).", "rev-vdW-DF2 single point of a molecule in our DFT code, with a search for lower electronic states (27 atoms): 50 s on 16 vCPUs (AMD EPYC).", "RPBE single point of a molecule in our DFT code, with a search for lower electronic states (27 atoms): 32 s on 16 vCPUs (AMD EPYC 9755).", "HSE06-D3(BJ) single point of a molecule in our DFT code, with a search for lower electronic states (27 atoms): 13 s on one H100.", "ωB97M-V single point of a molecule in our DFT code, with a search for lower electronic states (27 atoms): 24 s on one H100."]}